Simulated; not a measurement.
{"formula": "ZnSc2O4", "space_group": "Fd-3m", "property": "point defect", "of": {"defect": "O vacancy"}, "method": {"name": "DD-RSH-CAM supercell at one k-point, with the atoms held where r²SCAN left them after a search in PBEsol, and corrected for its size", "program": "VASP 6.6.1, with our DFT code for the band gap and the permittivities, and pydefect 0.10.1 for the correction", "known_error": "Seven anion vacancies' levels were 0.2 eV from measured ones on average."}, "notes": ["Charges from +2 to 0 were calculated, in a supercell of 84 atoms whose images lie 10.7 Å apart. There, at one mean-value k-point, away from Γ, VASP relaxed six defect structures with PBEsol, and then, with r²SCAN, the best at each charge that the defect held. A relaxation stops, often at its first step in the second functional, once it is predicted to gain under 4 meV more in the first or 8 meV in the second, and that gain is counted. One that runs out of steps may have up to 50 meV left. The size correction (after Kumagai and Oba) uses a static permittivity of 15.5.", "In our tests on nine oxides of Zn, Cd or main-group metals, DD-RSH-CAM's gap was always wider than the measured one, by 0.7 eV on average. So this gap may be too wide, and levels may lie nearer one edge or both than is given.", "The remaining notes are on the crystal's structure and ground state.", "The gap in r²SCAN is typically 20 to 30% too narrow, by our tests."], "caution": "Some of these results are doubtful; see the notes after them.", "structure": {"origin_choice": 2, "cell": {"a": 8.727}, "sites": [["Zn", "8a", 0.125, 0.125, 0.125], ["Sc", "16d", 0.5, 0.5, 0.5], ["O", "32e", 0.2587, 0.2587, 0.2587]], "relaxed_in": "r²SCAN", "starting_structure": "a calculated one from the Open Quantum Materials Database"}, "values": {"host_band_gap_eV": 6.41, "stable_charges": [2, 1, 0], "further_charges_may_be_stable": true, "transition_levels": [{"charges": "+2/+1", "above_valence_band_eV": 4.04, "below_conduction_band_eV": 2.37}, {"charges": "+1/0", "above_valence_band_eV": 4.32, "below_conduction_band_eV": 2.09}]}, "ground_state": {"method": "r²SCAN", "program": "our DFT code", "energy_above_hull_meV_per_atom": 41, "magnetic_order": "none"}, "notes_on_the_results": {"notes": ["VASP then ran DD-RSH-CAM on three of the defect's structures and on the perfect cell, with the atoms held. Those are the states that were stable in r²SCAN or might become so, and the hybrid hasn't tested any other charge. The valence-band top is the perfect cell's highest level, moved by r²SCAN's step from its k-point to the true top, and the gap of 6.4 eV is DD-RSH-CAM's by our DFT code. DD-RSH-CAM's share of exact exchange falls from 100% at short range to 24% at long range, which is the inverse of the crystal's electronic permittivity, and is half way between at 0.3 Å.", "As the Fermi level rises through the gap, the defect's charge goes from +2 to +1, then 0. (+2/+1) lies 4.04 eV above the valence-band top and 2.37 eV below the conduction-band bottom. (+1/0) lies 4.32 eV above the valence-band top and 2.09 eV below the conduction-band bottom. No negative state was found to be stable in the gap.", "Counting from the valence-band top, the study from r²SCAN's energies, in HSE06's gap of 4.9 eV, has (+2/+1) at 3.09 eV; (+1/0) at 3.24 eV. That puts (+2/+1) 1.79 eV and (+1/0) 1.64 eV below HSE06's conduction-band bottom.", "At a charge of +2, its nearest Zn (at first 2.02 Å away) moves about 0.65 Å outwards, and its 3 nearest Sc (at first 2.11 Å away) move about 0.25 Å outwards. At a charge of +1, with one unpaired electron and 63% of the atoms' spin on three Sc and one Zn, its nearest Zn (at first 2.02 Å away) moves about 0.15 Å outwards, and its 3 nearest Sc (at first 2.11 Å away) move about 0.1 Å outwards. At a charge of 0, its nearest Zn (at first 2.02 Å away) moves about 0.45 Å inwards, and its 3 nearest Sc (at first 2.11 Å away) move about 0.05 Å outwards.", "No run was made at a negative charge, since the search stops where PBEsol shows no level of the defect's own for more electrons, so such a state isn't ruled out."]}, "run_times": {"this_property": ["Our DFT code, r²SCAN DFPT permittivity and Born charges with their ground state (14 atoms, 4×4×4 k-mesh, further k-points of its own for the field's response): 38 s on 4 vCPUs (AMD EPYC 7R43).", "Our DFT code, RPA@r²SCAN dielectric matrix at one q-point with its ground state (14 atoms, 4 k-points, 693 empty bands, 150 eV screening cutoff): 6 s on 16 vCPUs (AMD EPYC).", "Our DFT code, DD-RSH-CAM single point (14 atoms, 3×3×3 k-mesh): 6 s on 16 vCPUs (Intel Xeon 6975P-C).", "Our DFT code, r²SCAN single point (14 atoms, 4×4×4 k-mesh): 3 s on 4 vCPUs (AMD EPYC 9R45).", "Our DFT code, HSE06 single point (14 atoms, 3×3×3 k-mesh): 9 s on 16 vCPUs (AMD EPYC).", "Our DFT code, r²SCAN single point with band energies (14 atoms, 5×5×5 k-mesh, bands at 4 k-points): 6 s on 4 vCPUs (Intel Xeon Platinum 8375C).", "Our DFT code, r²SCAN DFPT Γ-point phonons, permittivity and Born charges with their ground state (14 atoms, 4×4×4 k-mesh, further k-points of its own for the field's response): 87 s on 4 vCPUs (Intel Xeon Platinum 8375C).", "pydefect, finite-size charge corrections, 8 runs: 2 to 3 s each on 4 vCPUs (AMD EPYC), summing to 21 s.", "Its runs, timed or not, include those on the perfect crystal, and the semilocal search for the defect's structures."]}}